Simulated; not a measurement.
{"formula": "InPO4", "space_group": "C222_1", "property": "relaxed structure and formation energy", "method": {"name": "r²SCAN", "program": "dft", "known_error": "On oxides and halides in our tests, it missed measured formation enthalpies by 0.07 eV per atom and volumes by 1% on average. Its competing phases and elements may have used any of our builds. Put on one zero, their energies agreed within 0.13 meV per atom in nine of ten, but about one magnetic run in fifty ended in another state."}, "notes": ["The hull is built from a list of measured and predicted phases of these elements, in the same method. Most of those were relaxed by a learned potential and then loosely by DFT, which in a few left the potential's cell as it was.", "A label such as O1 counts that element's sites, in the structure's order.", "The gap in r²SCAN is typically 20 to 30% too narrow, by our tests."], "caution": "Some of these results are doubtful; see the notes after them.", "values": {"formation_energy_eV_per_atom": -2.14, "energy_above_hull_meV_per_atom": 113, "cohesive_energy_eV_per_atom": 5.0, "band_gap_eV": 3.59, "gap_is_direct": false, "least_direct_gap_eV": 3.97, "density_g_per_cm3": 4.32, "volume_Å3_per_atom": 13.45, "magnetic_order": "none", "dimensions_of_bonding": 3, "is_polar": false, "nearest_neighbours_Å": {"P–O": 1.54, "In–O": 2.07}, "neighbours": {"In": "6 O (4 at 2.07 and 2 at 2.83 Å) [2 more O at 3.25 Å]", "P": "4 O at 1.54 Å", "O1": "1 P at 1.54 Å and 1 In at 2.07 Å (P–O–In 114°)", "O2": "1 P at 1.54 Å and 2 In at 2.07 and 2.83 Å"}, "shortest_distances_of_other_pairs_Å": {"In–P": 3.04}, "lowest_mixture_of_other_formulas": [{"formula": "In4(P2O7)3", "space_group": "P2_1/c", "share_of_atoms": 0.861, "formation_energy_eV_per_atom": -2.249, "structure_is_from": "the Materials Project"}, {"formula": "In2O3", "space_group": "Ia-3", "share_of_atoms": 0.139, "formation_energy_eV_per_atom": -1.851, "structure_is_from": "the Materials Project"}], "energy_above_that_mixture_meV_per_atom": 53}, "measured": ["Measured on InPO4 (orthorhombic, Cmcm): band gap 4.5 eV.", "Measured on InPO4 (orthorhombic, Cmcm): density 4.828 g/cm³.", "Measured on InPO4 (orthorhombic, Cmcm): density 4.91 g/cm³ (calculated from lattice parameters).", "Measured on InPO4 (Cmcm): volume 11.75 Å³/atom (diffraction)."], "structure": {"cell": {"a": 5.564, "b": 7.625, "c": 7.607}, "sites": [["In", "4b", 0, 0.1984, 0.25], ["P", "4a", 0.3915, 0, 0], ["O", "8c", -0.0474, 0.3337, 0.4826], ["O", "8c", 0.2386, 0.0064, 0.169]], "relaxed_in": "r²SCAN", "before_relaxation": {"source": "a calculated one from the Alexandria database", "space_group": "C222_1", "cell": {"a": 7.186, "b": 7.397, "c": 7.582}, "sites": [["In", "4b", 0, 0.1918, 0.25], ["P", "4a", 0.3234, 0, 0], ["O", "8c", 0.0534, 0.3286, 0.4799], ["O", "8c", 0.2056, 0.0149, 0.1709]]}}, "notes_on_the_results": {"notes": ["DFT reaches this structure both by itself and after a learned potential has taken the relaxation's first steps. No distortion of lower symmetry was looked for, except any that an order of spins or orbitals brings, so the crystal may be unstable against one.", "The crystal's relaxation moved far from the starting structure.", "Through its 6 O, In shares edges with 2 P, and corners with 4 In (In–O–In 148°) and 2 P. Through its 4 O, P shares edges with 2 In, and corners with 2 In.", "The formation energy is relative to tetragonal In, black P (measured enthalpies usually start from red P or else from white P, which lies higher) and O₂ molecules.", "The crystal lies 113 meV per atom above another structure of this formula, a measured one (COD 2310636) in space group Cmcm. That structure has a formation energy of −2.253 eV per atom and 12.2 Å³ per atom, and is listed with 12 atoms in its primitive cell. On its own mesh of k-points, that structure's gap is 3.3 eV in r²SCAN.", "No moments survive from a start with parallel spins.", "The band gap is indirect, from the zone-boundary point k = (0, 1, 0) to Γ. The least direct gap lies at Γ. Here k is in the reciprocal axes of the conventional cell."]}, "run_times": {"relaxation_and_ground_state": ["The learned potential PET-MAD, first guess at the structure, which DFT may not use (12 atoms): 12 s on 4 vCPUs (AMD EPYC).", "r²SCAN single point, 3 runs (12 atoms): from 28 s (75 k-points, spin-polarised) to 31 s (63 k-points, spin-polarised) on 4 vCPUs (Intel Xeon), summing to 88 s.", "r²SCAN relaxation, 4 runs (12 atoms): from 21 s (63 k-points, 2 steps) to 56 s (75 k-points, 11 steps) on 4 vCPUs (Intel Xeon), summing to 2.4 min.", "r²SCAN single point with band energies, 2 runs (12 atoms, 63 k-points): 14 s (bands at 13 k-points) and 33 s (bands at 91 k-points) on 4 vCPUs (Intel Xeon).", "Together these used 19 vCPU-minutes."]}}